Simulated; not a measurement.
{"formula": "Tb7CoI12", "space_group": "R-3", "property": "effective masses", "method": {"name": "r²SCAN+rVV10 without spin–orbit coupling or phonons, as the bare bands' conductivity masses, averaged over each edge's carriers at 300 K", "program": "Our DFT code and BoltzTraP2 26.3.1", "known_error": "We have no test on the edges of a gap that may lie between d levels, whose masses depend strongly on the functional."}, "notes": ["A carrier's mass is the harmonic mean over directions.", "The distance to the next band is the least at one k-point, among the states within 0.1 eV of the edge.", "Spin–orbit coupling on its heavy atoms can change the masses markedly.", "Real 4f levels, which are left out, can lie within the gap, and then take the place of a band edge.", "Coordinates of k are in the reciprocal axes of the conventional cell.", "The remaining notes are on the crystal's structure and ground state.", "Tb is calculated as trivalent, with its 4f electrons held in the core, so their moment and levels are left out. Its PAW file is pslibrary's, regenerated with an added f projector that was set by agreement with VASP.", "The ground state's values with spin–orbit coupling are our DFT code's without it, plus the changes that VASP finds in r²SCAN, since our DFT code can't add it with our PAW files that hold 4f electrons in the core."], "caution": "Some of these results are doubtful; see the notes after them.", "values": {"electron_mass_mₑ": 2.5, "electron_masses_by_direction_mₑ": {"in the ab plane": 4.2, "along c": 1.4}, "electron_density_of_states_mass_mₑ": 5.0, "effective_density_of_conduction_states_at_300_K_per_cm3": 2.8e+20, "conduction_bottom_at": "near k = (0, 0, 0.52)", "distance_to_the_next_conduction_band_eV": 0.28, "hole_mass_mₑ": 2.5, "hole_masses_by_direction_mₑ": {"in the ab plane": 2.6, "along c": 2.4}, "hole_density_of_states_mass_mₑ": 6.6, "effective_density_of_valence_states_at_300_K_per_cm3": 4.2e+20, "valence_top_at": "zone-boundary point k = (0.5, 0.5, 0)", "distance_to_the_next_valence_band_eV": 0.0}, "structure": {"cell": {"a": 15.34, "c": 10.715}, "sites": [["Tb", "3a", 0, 0, 0], ["Tb", "18f", 0.043, 0.1563, 0.3629], ["Co", "3b", 0, 0, 0.5], ["I", "18f", 0.0162, 0.5874, 0.1601], ["I", "18f", 0.0508, 0.1819, 0.8389]], "relaxed_in": "r²SCAN+rVV10", "starting_structure": "a calculated one from the Materials Project"}, "ground_state": {"method": "r²SCAN+rVV10", "program": "our DFT code", "energy_above_hull_meV_per_atom": 0, "magnetic_order_without_4f_moments": "none"}, "notes_on_the_results": {"notes": ["HSE06 puts the conduction bottom at zone-boundary point k = (0.5, 0, 0.5), so the electrons' masses may differ from these.", "The gap of these bands, 0.29 eV, is well under HSE06's with spin–orbit coupling, 0.60, but HSE06 can overstate the gaps of such compounds, so either may be the nearer.", "The remaining notes are on the crystal's structure and ground state.", "The ground state's band edges weren't searched for again with spin–orbit coupling, so its gap with that may be too wide.", "In r²SCAN+rVV10, a gap as narrow as this crystal's is often half the real one, or less."]}, "run_times": {"this_property": ["Our DFT code, r²SCAN+rVV10 single point with band energies, 6 runs (20 atoms, 28 k-points): from 13 s (bands at 1 k-point) to 3.1 min (bands at 320 k-points) on 16 vCPUs (AMD EPYC), summing to 8.8 min.", "BoltzTraP2, band interpolation and Boltzmann transport (20 atoms, 6 bands, 402 irreducible k-points): 4 s on 4 vCPUs (AMD EPYC).", "Together these used 2.4 vCPU-hours."]}}